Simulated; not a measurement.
{"formula": "SrAg3In2", "space_group": "P6_3/mmc", "property": "plasma frequency and Fermi velocity", "method": {"name": "r²SCAN", "program": "The DFT code and BoltzTraP2 26.3.1", "known_error": "In our tests on 28 metals, its plasma frequencies missed the measured ones by 13% in the median and were mostly too high, most of all in the magnets Fe and FeSn, at 1.7 and 2.6 times the measured."}, "notes": ["BoltzTraP2 interpolated the bands from 160 irreducible k-points. The sums over the Fermi surface are at 300 K, without spin–orbit coupling. The plasma frequency is Drude's, unscreened. All electrons are taken to have one mean free path λ, which isn't calculated. Correlations that make electrons heavier are left out."], "caution": "The crystal's structure or ground state is in some doubt; see the notes after the results.", "structure": {"cell": {"a": 4.767, "c": 14.66}, "sites": [["Sr", "2b", 0, 0, 0.25], ["Ag", "2a", 0, 0, 0], ["Ag", "4f", "1/3", "2/3", 0.0943], ["In", "4f", "1/3", "2/3", 0.6013]], "relaxed_in": "r²SCAN", "starting_structure": "a calculated one from the Alexandria database"}, "values": {"plasma_frequency_eV": 5.3, "rms_fermi_velocity_1e5_m_per_s": 8.23, "resistivity_times_mean_free_path_1e-16_ohm_m2": 15.3, "lowest_plasma_frequency_eV": 3.97, "highest_plasma_frequency_eV": 5.85, "resistivity_times_mean_free_path_along_best_axis_1e-16_ohm_m2": 13.6, "resistivity_times_mean_free_path_along_worst_axis_1e-16_ohm_m2": 20.6}, "ground_state": {"method": "r²SCAN", "program": "dft", "energy_above_hull_meV_per_atom": 64, "magnetic_order": "none"}, "notes_on_the_results": {"notes": ["The plasma frequency is 5.85 eV in the ab plane and 3.97 along c, with a root mean square of 5.30. On their own k-mesh, these sums have 0.38 states per eV and atom at the Fermi level.", "The resistivity times λ is 13.6 × 10⁻¹⁶ Ω m² in the ab plane and 20.6 along c, with a harmonic mean of 15.3.", "The remaining notes are on the crystal's structure and ground state.", "The crystal's relaxation moved far from the starting structure."]}, "run_times": {"this_property": ["r²SCAN single point with band energies (12 atoms, 192 k-points, bands at 42 k-points): 17 s on 4 vCPUs (AMD EPYC).", "r²SCAN single point with band energies, 4 runs (12 atoms, 192 k-points): from 22 s (bands at 72 k-points) to 53 s (bands at 320 k-points) on 16 vCPUs, summing to 2.3 min.", "BoltzTraP2, band interpolation and Boltzmann transport, 3 runs (12 atoms, 8 bands): from 9 s (42 irreducible k-points) to 9 s (160 irreducible k-points) on 4 vCPUs (AMD EPYC), summing to 27 s.", "Together these used 39 vCPU-minutes."]}}